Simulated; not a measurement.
{"fragment": "Si2H6", "formula": "Si2H6", "face": "Mo(111)", "about": "Part of a network of reactions for the thermal atomic layer deposition of Mo on itself. The slab was cut from the crystal at rev-vdW-DF2's lattice (a = 3.149 Å), and is 9.7 Å thick, with its lowest 50% of atoms held. In rev-vdW-DF2 its surface energy is 8% above that of the lowest face that was tried, (110). In rev-vdW-DF2's tests of this slab with Cl, CO and an adatom, a finer k-mesh than the energies' moved an energy of adsorption by up to 0.03 eV (1.5%), a wider cell (where the site was the same) by 0.010 eV (0.6%), and more held layers by 0.06 eV (3.7%), where the percentages are of those energies' mean size.", "method": "Plane-wave PAW DFT. rev-vdW-DF2 made the structures and vibrations, from starts that learned potentials proposed, and r²SCAN+rVV10, optB88-vdW and RPBE are single points on those structures. optB88-vdW is close kin to rev-vdW-DF2, so their agreement shows little, and RPBE has no dispersion, so it binds large fragments too weakly. A star marks what is adsorbed. Each fragment is alone in its cell on a clean face, where a film that grows is crowded and rough. Energies are electronic, with no zero-point energy unless they say so. The slab is Mo84, with its lowest 42 atoms held, in a cell of 1.20 nm² by 27.5 Å, with a dipole correction. Its k-mesh is 2×2 shifted for structures and 3×3 shifted for energies, which are extrapolated from a Gaussian smearing of 0.2 eV. Each energy had a search for lower electronic states. rev-vdW-DF2's also tested for a magnet, and the other methods have spin only where it found one. Free molecules and solids were relaxed in rev-vdW-DF2 too, in cells and meshes of their own, and each method has one cutoff for them and the slab. Atoms count as bonded within 1.22 times the sum of their covalent radii plus 0.1 Å, and hollows of different stacking aren't told apart. Wavenumbers are with the slab held still, so by the reduced mass the stretch of a bond to one of its atoms is too low, by up to about half where that atom is much the lighter.", "search": "The learned potential PET-MAD relaxed 40 starts, which were made by bringing the free molecule down onto the face, and as that could put its centre on the slab, 24 more that were docked. It then tried 16 changes to the lowest. Another learned potential relaxed 96 more starts. DFT relaxed 2 of the proposed structures.", "known_errors": ["Against 9 binding energies of H, O and small molecules on Ru, Rh and Ir, derived from measurements, the mean absolute error was 0.33 eV (29% of the mean size) in rev-vdW-DF2, 0.49 (43%) in r²SCAN+rVV10, 0.33 (29%) in optB88-vdW and 0.29 (25%) in RPBE. In rev-vdW-DF2, all of them were too strong. RPBE's error is mostly that of NH₃ and two alkanes, which it binds too weakly or not at all. In rev-vdW-DF2, 7 differences between them of over 0.2 eV (0.61 on average) were 25% off, and 100% had the right sign. So rev-vdW-DF2 missed our pass mark (0.2 eV and 25%, with differences under 50% off and 85% right in sign). Trends between faces are barely tested. No measured case had a halogen, a precursor or a large ligand, or was on Mo or a compound.", "A random 75 early fragments were searched again, about three times as hard and from another seed. In rev-vdW-DF2 that found a state over 0.1 eV lower (3% of a mean formation energy) in 6 of them, by at most 0.8 eV. The larger ones among them had had about 50 to 65 starts on PET-MAD, where later ones have 112."], "first_starts_that_became_something_else_on_PET-MAD": {"SiH2SiH2* + 2 H*": 16, "SiH3SiH2* + H*": 14, "2 SiH2* + 2 H*": 2, "SiH2* + SiH* + 3 H*": 2, "others": 5}, "adsorption_energy_eV": {"reaction": "Si2H6(g) → Si2H6*", "rev-vdW-DF2": -2.02, "r²SCAN+rVV10": -2.3, "optB88-vdW": -1.88, "RPBE": -1.05, "range": "1.25 eV, 69% of their mean size (0.42 eV without RPBE)", "signs": "agree"}, "formation_energy_eV": {"reaction": "2 SiH4(g) → Si2H6* + H2(g)", "rev-vdW-DF2": -1.91, "r²SCAN+rVV10": -2.18, "optB88-vdW": -1.75, "RPBE": -0.93, "range": "1.25 eV, 74% of their mean size (0.43 eV without RPBE)", "signs": "agree"}, "desorption": {"about": "Whole, by detailed balance with an ideal gas, assuming that every collision sticks with no barrier, on 15 sites a nm². It may react sooner. The adsorbate's atoms vibrate harmonically on a rigid slab, with imaginary modes and those under 50 cm⁻¹ raised to that, which understates the entropy of what is loosely bound.", "°C": [200, 300, 400], "rev-vdW-DF2_zero_point_change_on_adsorbing_eV": -0.06, "free_energy_of_adsorption_at_10_Pa_eV": {"rev-vdW-DF2": [-0.82, -0.56, -0.3], "r²SCAN+rVV10": [-1.1, -0.84, -0.58], "optB88-vdW": [-0.68, -0.42, -0.16], "RPBE": [0.15, 0.41, 0.67]}, "log10_rate_constant_per_s": {"rev-vdW-DF2": [-4.8, -1.0, 1.7], "r²SCAN+rVV10": [-7.7, -3.4, -0.4], "optB88-vdW": [-3.2, 0.3, 2.7], "RPBE": [5.6, 7.6, 8.9], "range": [13.3, 11.0, 9.3], "range_without_RPBE": [4.5, 3.7, 3.1]}}, "in_rev-vdW-DF2": {"bonded": "Si to 3 Mo; H to 1 Mo (×4); Si to 1 Mo", "bonds_to_the_slab_Å": {"Si1–Mo(s)": [2.6, 2.81, 2.81], "H2–Mo(s)": [1.85], "H3–Mo(s)": [1.85], "Si5–Mo(s)": [2.64], "H6–Mo(s)": [2.04], "H7–Mo(s)": [2.03]}, "own_bonds_Å": {"Si1–H2": 1.78, "Si1–H3": 1.77, "Si1–H4": 1.5, "Si1–Si5": 2.35, "Si5–H6": 1.58, "Si5–H7": 1.58, "Si5–H8": 1.5}, "bader_charge_e": -0.8, "bader_charges_e": {"Si1": 1.29, "H2": -0.53, "H3": -0.53, "H4": -0.62, "Si5": 1.47, "H6": -0.63, "H7": -0.63, "H8": -0.62}, "work_function_eV": {"clean": 4.27, "with_it": 4.34}, "d_band_centre_of_the_bonded_atoms_when_clean_eV": -0.12, "largest_move_of_a_slab_atom_Å": 0.11, "wavenumbers_cm-1": "85 96 120 180 234 253 375 381 468 506 596 597 744 758 909 991 1028 1100 1395 1461 1638 1645 2082 2102", "structure_Å": "Si1 0.00 0.00 1.69; H2 1.38 -1.11 1.82; H3 -1.34 1.15 1.85; H4 -0.66 -0.81 2.77; Si5 1.47 1.70 2.37; H6 2.87 1.54 1.67; H7 1.10 3.07 1.67; H8 1.83 2.13 3.77; Mo(s) 0.63 0.73 -0.72; Mo(s) -1.94 1.24 0.10; Mo(s) 1.50 -1.75 0.09; Mo(s) 2.34 2.72 0.10"}, "doubts": ["Some of these results are doubtful; see the notes after them."], "notes_on_the_results": {"doubts": ["In DFT 1 of its 2 starts didn't stay whole, and the lowest of those became SiH2SiH2* + 2 H*, so this minimum may be a high and short-lived one, whose energy is no guide to how strongly the face binds it."]}, "run_times": ["a search for a fragment's poses with the learned potential PET-MAD (92 atoms): 418 s on 16 vCPUs (AMD EPYC).", "relaxations with a learned potential, and not DFT (92 atoms): 29 s on one shared H100.", "rev-vdW-DF2 relaxation of a slab, 3 runs (84 to 92 atoms): 71 to 436 s each on 16 vCPUs (Intel Xeon).", "rev-vdW-DF2 single point on a slab, with a search for lower electronic states, 3 runs (84 to 92 atoms): 73 to 2,519 s each on 16 vCPUs (AMD EPYC, Intel Xeon).", "r²SCAN+rVV10 single point on a slab, with a search for lower electronic states, 2 runs (84 to 92 atoms): 220 to 334 s each on 16 vCPUs (AMD EPYC).", "optB88-vdW single point on a slab, with a search for lower electronic states, 2 runs (84 to 92 atoms): 70 to 129 s each on 16 vCPUs (AMD EPYC, Intel Xeon).", "RPBE single point on a slab, with a search for lower electronic states, 2 runs (84 to 92 atoms): 75 to 80 s each on 16 vCPUs (AMD EPYC).", "rev-vdW-DF2 force constants of an adsorbate by finite differences in the DFT code, 2 runs (92 atoms): 946 to 2,338 s each on 16 vCPUs (Intel Xeon)."]}